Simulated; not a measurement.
{"formula": "BaMg2NiZn", "space_group": "P4/mmm", "property": "magnetic ground state among collinear orders", "method": {"name": "r²SCAN", "program": "dft", "known_error": "On metals of V to Ni other than oxides and halides in our tests, it told rightly whether a magnet has a net moment or is an antiferromagnet in 82 of 96, made strong magnets' net moments 14% too large on average, and gave moments to 13 of 22 that have no magnetic order. Its competing phases and elements may have used any of our builds. Put on one zero, their energies agreed within 0.13 meV per atom in nine of ten, but about one magnetic run in fifty ended in another state."}, "notes": ["The moments are spins alone, and a site's is that within a sphere whose radius is about 0.4 of its atom's shortest bond.", "The polarisation is averaged over about 0.1 eV."], "caution": "Some of these results are doubtful; see the notes after them.", "values": {"magnetic_order": "ferromagnetic", "kind_of_order_is_decided_in_this_method": true, "net_moment_μB_per_formula_unit": 0.32, "magnetisation_T": 0.032, "site_moments_μB": {"Ba": 0.07, "Ni": 0.08}, "spin_polarisation_at_fermi_level_percent": 36, "list_of_orders": [{"order": "parallel spins", "energy_meV_per_magnetic_atom": 0}, {"order": "no moments", "energy_meV_per_magnetic_atom": 8.5}]}, "structure": {"cell": {"a": 4.964, "c": 4.852}, "sites": [["Ba", "1a", 0, 0, 0], ["Mg", "2e", 0, 0.5, 0.5], ["Ni", "1d", 0.5, 0.5, 0.5], ["Zn", "1c", 0.5, 0.5, 0]], "relaxed_in": "r²SCAN", "starting_structure": "a calculated one from the Alexandria database"}, "ground_state": {"method": "r²SCAN", "program": "dft", "energy_above_hull_meV_per_atom": 103}, "notes_on_the_results": {"notes": ["By their coarse meshes of k-points, the list's energies can be several meV off.", "DFT often gives a metal weak moments that the real one lacks, so this one's may not be real.", "This is the lowest state found from six collinear starts. The list's distances and energies, per Ni, are from rougher runs with fewer k-points, on the structure relaxed from parallel spins. With the full k-points, and relaxed only where that promised a gain, the best other state lies 11.8 meV per Ni higher. Most of the moment lies outside the spheres of the atoms that count as magnetic, so these energies aren't couplings between those atoms' spins."]}}